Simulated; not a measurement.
{"property": "hyperfine couplings of a paramagnetic defect, as ESR and ENDOR would see them", "host": "α-Al₂O₃", "formula": "Al2O3", "defect": "Ge on a site of Al next to Zn on a site of Al", "symbol": "Ge_Al–Zn_Al", "charge": -1, "spin_S": "1/2", "method": "Every coupling is calculated by DFT, and not measured, in the plane-wave PAW program VASP 6.6.1 (a patched build), with the tensors as in Szász, Hornos, Marsman and Gali (Phys. Rev. B 88, 075202). Each is under its method's name: the screened hybrid HSE06; DD-PBE0, an unscreened hybrid with a share of 1/ε∞ = 0.322 of exact exchange (with ε∞ from r²SCAN in our DFT code); the meta-GGA r²SCAN; or the GGA PBEsol. With less exact exchange a trapped carrier tends to spread further. The cell has 190 sites, on r²SCAN's lattice from our DFT code, with the Γ point alone, a cutoff of 400 eV and the PAW files Al_GW, Ge_d_GW, O and Zn_GW. The starting structure and the spin came from an earlier search over sites, shapes and spins, in r²SCAN and HSE06 in our DFT code. HSE06 relaxed it at that spin, aiming at forces under 0.05 eV/Å. Each method was then made self-consistent at that one structure and spin, from HSE06's orbitals. The contact term includes VASP's perturbative term for the core's polarisation at O, which VASP finds with a GGA's potential in every method. It leaves out the frozen core's polarisation at Al, Ge and Zn. The calculation is scalar-relativistic, with no spin–orbit coupling, and so has no g shift and no orbital term. It has no vibrations either. Nuclear spins, moments and abundances are from EasySpin's table, after Stone (IAEA INDC(NDS)-0658 and 0650). For Zn the quadrupole moment is from Stone's later table (INDC(NDS)-0833).", "lab_check": "For nuclei other than transition-metal guests' own, the method passed its check against 73 measured couplings of 45 centres: HSE06's median error in a coupling's size was 7%, with 65 within 30%. DD-PBE0's was 7%, r²SCAN's 10% and PBEsol's 19%. HSE06's median error in 16 measured quadrupole couplings' sizes was 8%, and 58 of 71 centres had the point group of their source's model. Signs weren't checked, and many of the measured values were read from abstracts or from others' tables. Another 8 measured centres have no finished calculation.", "known_error": "In tests in HSE06 on a few centres, the largest coupling of the atom with the most spin changed by up to 7% in a cell twice as large (5 centres, in SiC, AlN, Si₃N₄ and HfO₂), by up to 3% with a higher cutoff and finer grids (9 centres), and by under 1% when relaxed further (10). In the first two of those tests, weaker couplings changed by up to 11% and 6%. All of those were at the Γ point. For five more centres in smaller cells of InGaZnO₄, In₂O₃ and ZnO, three of them at a mean-value point, the higher cutoff and finer grids changed none by over 4%. In narrower gaps the spin reaches further, and the errors are larger: for Se⁺ in Si, in PBEsol, 512 sites on a mesh changed the nearest Si's coupling by about 20%, and a weaker one by over a factor of two. Each PAW file was tested on a few small radicals or free ions, against all-electron X2C in PySCF in the same functional, with the coupling's operator by our own code. Each isotope below has VASP's error in a for the worst test with s-like spin, and for the worst with pure p or d spin, whose a comes from polarisation alone, where there was such a test. Those errors are percentages of the all-electron HSE06 value, and a positive one lies on the side away from zero. With p or d spin, much of r²SCAN's and PBEsol's difference from HSE06 in a is this error in the core's treatment, so b and the atoms' spins compare the functionals more fairly. The field gradients weren't tested in that way. Quadrupole couplings of B, Zn, Ga, Ge and In may be somewhat off. Searching 61 defects again, with three times the random moves, found a lower state at 7 of their 183 stable charges (4%).", "definitions": "Couplings are for H = S·A·I, with the state's whole spin S, and include the sign of the isotope's magnetic moment. The isotropic part a is the contact term. The axial part b is half of the dipolar principal value of largest size, so an axial tensor has a + 2b along its axis and a − b across it. At g = 2, 28.0 MHz splits a line by 1 mT. Vzz is the electric field gradient's principal value of largest size, and η is |Vxx − Vyy|/|Vzz|. In the methods other than HSE06, b and Vzz are from the principal values whose axes lie nearest to HSE06's. An atom's spin is the net spin, in electrons, of all the space that is nearer to it than to any other atom, so a vacancy's is shared among its neighbours. The parts by angular momentum are those within its PAW sphere, which misses much of a diffuse orbital and can take in some of a neighbour's. Places are in Å from the defect's middle. They and the axes are in the Cartesian frame of the primitive cell below. A small v is a vacancy.", "notes": ["In the search this charge was never the lowest, at any Fermi level in the gap, so it would be seen only out of equilibrium, as after light or irradiation.", "The quadrupole coupling of Al may be somewhat too small, through its PAW file."], "structure_in_HSE06": {"in_words": "One Zn lies on a 6-fold site of Al, with 6 O at 1.93 to 2.22 Å. One Ge lies on a 6-fold site of Al, with 6 O at 1.99 to 2.07 Å. Those two atoms are 2.80 Å apart.", "atoms_as_element_x_y_z_spin": ["Zn 0.00 0.00 1.40 0.00", "Ge 0.00 0.00 -1.40 0.41", "O -0.79 1.63 2.07 0.00", "O 1.81 -0.13 2.07 0.00", "O -1.02 -1.50 2.07 0.00", "O 0.79 1.35 -0.17 0.06", "O 0.77 -1.36 -0.17 0.06", "O -1.56 0.01 -0.17 0.06", "O -1.03 1.53 -2.33 0.12", "O 1.84 0.13 -2.33 0.12", "O -0.81 -1.66 -2.33 0.12"]}, "spin_on_all_atoms_by_element": {"HSE06": {"Al": 0.02, "Ge": 0.41, "O": 0.57, "Zn": 0.0}, "DD-PBE0": {"Al": 0.02, "Ge": 0.42, "O": 0.57, "Zn": 0.0}, "r²SCAN": {"Al": 0.02, "Ge": 0.41, "O": 0.57, "Zn": 0.0}, "PBEsol": {"Al": 0.03, "Ge": 0.38, "O": 0.59, "Zn": 0.0}}, "isotopes": {"⁷³Ge": {"I": "9/2", "γ/2π_MHz/T": -1.49, "Q_barn": -0.19, "natural_abundance_percent": 7.73, "tests_on_radicals": {"with s-like spin": {"all_electron_a_in_HSE06_MHz": -209, "VASP's_error_percent": {"HSE06": -3, "r²SCAN": -4, "PBEsol": 0}}, "with pure p spin": {"all_electron_a_in_HSE06_MHz": -60.2, "VASP's_error_percent": {"HSE06": -12, "r²SCAN": -18, "PBEsol": 1}}, "VASP's_error_in_b_in_HSE06_percent": -1}}, "⁶⁷Zn": {"I": "5/2", "γ/2π_MHz/T": 2.669, "Q_barn": 0.122, "natural_abundance_percent": 4.1, "tests_on_radicals": {"with s-like spin": {"all_electron_a_in_HSE06_MHz": 577, "VASP's_error_percent": {"HSE06": -2, "r²SCAN": -1, "PBEsol": 0}}, "VASP's_error_in_b_in_HSE06_percent": 3}}, "¹⁷O": {"I": "5/2", "γ/2π_MHz/T": -5.774, "Q_barn": -0.0256, "natural_abundance_percent": 0.038, "tests_on_radicals": {"with s-like spin": {"all_electron_a_in_HSE06_MHz": -275, "VASP's_error_percent": {"HSE06": 3, "r²SCAN": 15, "PBEsol": 6}}, "with pure p spin": {"all_electron_a_in_HSE06_MHz": -58.8, "VASP's_error_percent": {"HSE06": 5, "r²SCAN": 69, "PBEsol": 19}}, "VASP's_error_in_b_in_HSE06_percent": 2}}, "²⁷Al": {"I": "5/2", "γ/2π_MHz/T": 11.103, "Q_barn": 0.1466, "natural_abundance_percent": 100.0, "tests_on_radicals": {"with s-like spin": {"all_electron_a_in_HSE06_MHz": 640, "VASP's_error_percent": {"HSE06": -1, "r²SCAN": -5, "PBEsol": 0}}, "with pure p spin": {"all_electron_a_in_HSE06_MHz": -118, "VASP's_error_percent": {"HSE06": 4, "r²SCAN": 11, "PBEsol": -4}}, "VASP's_error_in_b_in_HSE06_percent": 0}}}, "about_the_shells": "No symmetry was imposed on the runs. The approximate point group has those of the crystal's operations that keep the nearby atoms within 0.07 Å (0.2 Å in a flexible network, if its bonds match), and the main spins and their couplings within 15%, in HSE06 or on a mesh if one was run. Spins and tensors are averaged over it, since the supercell and its k-point often have less symmetry than the defect. Where they split like nuclei by more than that, the group found is too low. A shell is the nuclei of one element that lie about as far from the defect's middle and whose principal values match within about 5% of the largest, by symmetry or by chance. Its values are their mean, and its place, neighbours and axis are those of one of them. Only the defect's own atoms, those with the most spin and the most strongly coupled are given, and none that lies nearly as close to the defect's image in the next cell. The values are for one frozen structure, whose spin can be gathered on fewer atoms than ESR finds. A real centre that hops or tunnels between like distortions shows their average, and one on another of the host's sites may differ.", "approximate_point_group": "C3", "shells": [{"nucleus": "⁷³Ge", "count": 1, "role": "the defect's own and the one with the most spin in HSE06", "place_Å": "0.00 0.00 -1.40", "neighbours": "6 O at 1.99 to 2.07 Å", "spin_on_each_atom": {"HSE06": 0.411, "DD-PBE0": 0.416, "r²SCAN": 0.408, "PBEsol": 0.375}, "spin_in_its_sphere_in_HSE06": {"s": 0.416, "p": 0.025, "d": -0.002}, "isotropic_a_MHz": {"HSE06": -1574, "DD-PBE0": -1612, "r²SCAN": -1529, "PBEsol": -1424}, "axial_b_MHz": {"HSE06": -3.29, "DD-PBE0": -3.54, "r²SCAN": -3.52, "PBEsol": -2.37}, "principal_values_in_HSE06_MHz": [-1581, -1571, -1571], "quadrupole_coupling_eQVzz/h_MHz": {"HSE06": 10.3, "DD-PBE0": 11.3, "r²SCAN": 11.6, "PBEsol": 6.6}, "η_in_HSE06": 0.0}, {"nucleus": "⁶⁷Zn", "count": 1, "role": "the defect's own", "place_Å": "0.00 0.00 1.40", "from_the_nearest_atom_with_the_most_spin_Å": 2.8, "neighbours": "6 O at 1.93 to 2.22 Å", "spin_on_each_atom": {"HSE06": -0.001, "DD-PBE0": -0.001, "r²SCAN": -0.001, "PBEsol": -0.001}, "isotropic_a_MHz": {"HSE06": -1.14, "DD-PBE0": -1.1, "r²SCAN": -1.14, "PBEsol": -1.2}, "axial_b_MHz": {"HSE06": 0.1, "DD-PBE0": 0.09, "r²SCAN": 0.09, "PBEsol": 0.09}, "principal_values_in_HSE06_MHz": [-1.23, -1.23, -0.95], "axis_of_b_in_HSE06": "0.00 0.00 1.00", "quadrupole_coupling_eQVzz/h_MHz": {"HSE06": 16.8, "DD-PBE0": 16.9, "r²SCAN": 16.8, "PBEsol": 16.4}, "η_in_HSE06": 0.0}, {"nucleus": "¹⁷O", "count": 3, "place_Å": "1.84 0.13 -2.33", "from_the_nearest_atom_with_the_most_spin_Å": 2.07, "neighbours": "3 Al at 1.82 to 1.93 Å and 1 Ge at 2.07 Å", "spin_on_each_atom": {"HSE06": 0.117, "DD-PBE0": 0.118, "r²SCAN": 0.119, "PBEsol": 0.115}, "spin_in_its_sphere_in_HSE06": {"s": 0.015, "p": 0.088}, "isotropic_a_MHz": {"HSE06": -131, "DD-PBE0": -136, "r²SCAN": -136, "PBEsol": -117}, "core's_part_of_a_in_HSE06_MHz": 13.6, "axial_b_MHz": {"HSE06": -18.8, "DD-PBE0": -19.2, "r²SCAN": -19.2, "PBEsol": -17.7}, "principal_values_in_HSE06_MHz": [-169, -113, -113], "axis_of_b_in_HSE06": "0.97 0.08 -0.24", "quadrupole_coupling_eQVzz/h_MHz": {"HSE06": 2.42, "DD-PBE0": 2.42, "r²SCAN": 2.34, "PBEsol": 2.26}, "η_in_HSE06": 0.46}, {"nucleus": "¹⁷O", "count": 3, "place_Å": "-1.56 0.01 -0.17", "from_the_nearest_atom_with_the_most_spin_Å": 1.99, "neighbours": "2 Al at 1.83 Å, 1 Ge at 1.99 Å and 1 Zn at 2.22 Å", "spin_on_each_atom": {"HSE06": 0.059, "DD-PBE0": 0.058, "r²SCAN": 0.057, "PBEsol": 0.062}, "spin_in_its_sphere_in_HSE06": {"s": 0.006, "p": 0.045}, "isotropic_a_MHz": {"HSE06": -57.6, "DD-PBE0": -57.9, "r²SCAN": -58.1, "PBEsol": -57.6}, "core's_part_of_a_in_HSE06_MHz": 7.1, "axial_b_MHz": {"HSE06": -9.88, "DD-PBE0": -9.92, "r²SCAN": -9.62, "PBEsol": -9.75}, "principal_values_in_HSE06_MHz": [-77.4, -47.8, -47.6], "axis_of_b_in_HSE06": "0.71 -0.12 -0.70", "quadrupole_coupling_eQVzz/h_MHz": {"HSE06": 3.15, "DD-PBE0": 3.18, "r²SCAN": 3.03, "PBEsol": 2.89}, "η_in_HSE06": 0.62}, {"nucleus": "²⁷Al", "count": 3, "place_Å": "-0.01 2.74 0.71", "from_the_nearest_atom_with_the_most_spin_Å": 3.46, "neighbours": "6 O at 1.83 to 2.00 Å", "spin_on_each_atom": {"HSE06": 0.003, "DD-PBE0": 0.002, "r²SCAN": 0.002, "PBEsol": 0.003}, "spin_in_its_sphere_in_HSE06": {"s": 0.001, "p": 0.001, "d": 0.001}, "isotropic_a_MHz": {"HSE06": 7.11, "DD-PBE0": 6.41, "r²SCAN": 7.18, "PBEsol": 10.2}, "axial_b_MHz": {"HSE06": 0.61, "DD-PBE0": 0.59, "r²SCAN": 0.57, "PBEsol": 0.64}, "principal_values_in_HSE06_MHz": [8.32, 6.72, 6.28], "axis_of_b_in_HSE06": "-0.61 0.70 0.37", "quadrupole_coupling_eQVzz/h_MHz": {"HSE06": 2.28, "DD-PBE0": 2.31, "r²SCAN": 2.16, "PBEsol": 2.16}, "η_in_HSE06": 0.56}, {"nucleus": "¹⁷O", "count": 3, "place_Å": "3.89 1.40 -2.30", "from_the_nearest_atom_with_the_most_spin_Å": 4.24, "neighbours": "4 Al at 1.83 to 2.00 Å", "spin_on_each_atom": {"HSE06": 0.005, "DD-PBE0": 0.005, "r²SCAN": 0.005, "PBEsol": 0.006}, "spin_in_its_sphere_in_HSE06": {"s": 0.001, "p": 0.003}, "isotropic_a_MHz": {"HSE06": -6.23, "DD-PBE0": -5.93, "r²SCAN": -7.11, "PBEsol": -7.94}, "core's_part_of_a_in_HSE06_MHz": 0.44, "axial_b_MHz": {"HSE06": -0.78, "DD-PBE0": -0.77, "r²SCAN": -0.85, "PBEsol": -0.86}, "principal_values_in_HSE06_MHz": [-7.79, -5.47, -5.41], "axis_of_b_in_HSE06": "0.79 0.59 0.17", "quadrupole_coupling_eQVzz/h_MHz": {"HSE06": 2.19, "DD-PBE0": 2.19, "r²SCAN": 2.07, "PBEsol": 2.04}, "η_in_HSE06": 0.8}, {"nucleus": "²⁷Al", "count": 3, "place_Å": "-2.39 1.40 -3.64", "from_the_nearest_atom_with_the_most_spin_Å": 3.56, "neighbours": "6 O at 1.85 to 2.00 Å", "spin_on_each_atom": {"HSE06": 0.002, "DD-PBE0": 0.002, "r²SCAN": 0.002, "PBEsol": 0.002}, "spin_in_its_sphere_in_HSE06": {"p": 0.001, "d": 0.001}, "isotropic_a_MHz": {"HSE06": 3.62, "DD-PBE0": 3.05, "r²SCAN": 3.74, "PBEsol": 5.98}, "axial_b_MHz": {"HSE06": 0.71, "DD-PBE0": 0.7, "r²SCAN": 0.69, "PBEsol": 0.71}, "principal_values_in_HSE06_MHz": [5.05, 3.13, 2.69], "axis_of_b_in_HSE06": "0.69 0.15 0.70", "quadrupole_coupling_eQVzz/h_MHz": {"HSE06": -3.95, "DD-PBE0": -3.98, "r²SCAN": -3.8, "PBEsol": -3.79}, "η_in_HSE06": 0.61}, {"nucleus": "²⁷Al", "count": 3, "place_Å": "-2.42 1.40 -1.00", "from_the_nearest_atom_with_the_most_spin_Å": 2.82, "neighbours": "6 O at 1.83 to 1.99 Å", "spin_on_each_atom": {"HSE06": -0.001, "DD-PBE0": -0.001, "r²SCAN": -0.001, "PBEsol": 0.0}, "spin_in_its_sphere_in_HSE06": {"p": -0.001}, "isotropic_a_MHz": {"HSE06": -4.18, "DD-PBE0": -4.45, "r²SCAN": -4.02, "PBEsol": -3.3}, "axial_b_MHz": {"HSE06": 0.49, "DD-PBE0": 0.5, "r²SCAN": 0.48, "PBEsol": 0.45}, "principal_values_in_HSE06_MHz": [-4.81, -4.54, -3.2], "axis_of_b_in_HSE06": "0.83 -0.49 -0.28", "quadrupole_coupling_eQVzz/h_MHz": {"HSE06": 3.13, "DD-PBE0": 3.16, "r²SCAN": 2.98, "PBEsol": 2.99}, "η_in_HSE06": 0.37}], "agreement_between_methods": {"about": "Each is against HSE06. The overlap is 1 − Σ|s − s′|/Σ(|s| + |s′|) over all atoms, and is 1 where their spins are the same. The counts and the mean are over the shells above that have a principal value of 5 MHz or more in HSE06, and the mean is of the changes' sizes, in the principal value whose axis lies nearest to that of HSE06's largest.", "DD-PBE0": {"overlap_of_the_atoms'_spins": 0.99, "shells_with_the_same_sign_of_a": "6 of 6", "same_strongest_shell": true, "mean_change_in_the_largest_principal_value_percent": 5}, "r²SCAN": {"overlap_of_the_atoms'_spins": 0.99, "shells_with_the_same_sign_of_a": "6 of 6", "same_strongest_shell": true, "mean_change_in_the_largest_principal_value_percent": 3}, "PBEsol": {"overlap_of_the_atoms'_spins": 0.96, "shells_with_the_same_sign_of_a": "6 of 6", "same_strongest_shell": true, "mean_change_in_the_largest_principal_value_percent": 21}}, "host_crystal": {"space_group": "R-3c", "primitive_cell_Å": ["-4.7596 0.0000 0.0000", "2.3798 -4.1219 0.0000", "-2.3798 1.3740 4.3321"], "supercell_matrix": [[-2, -3, -1], [0, 2, -1], [3, 0, -1]], "nearest_image_Å": 12.7}, "run_times": ["a rough start in PBEsol or PBEsol+U, an HSE06 relaxation, and the couplings in HSE06 and then in the three other methods, in VASP (190 atoms): 5,315 s on 16 vCPUs (AMD EPYC)."]}